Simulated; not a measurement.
{"formula": "Pd2Ge", "space_group": "P-62m", "property": "band gap", "method": {"name": "HSE06, without phonons or spin–orbit coupling", "program": "dft", "known_error": "In our tests HSE06 closed several narrow gaps, of up to 0.3 eV, and an optical one of 0.75 eV. A zero can also be false where the real crystal has a lower symmetry."}, "caution": "The crystal's structure or ground state is in some doubt; see the notes after the results.", "structure": {"cell": {"a": 6.66, "c": 3.526}, "sites": [["Pd", "3f", 0.3935, 0, 0], ["Pd", "3g", 0.7333, 0, 0.5], ["Ge", "1a", 0, 0, 0], ["Ge", "2d", "1/3", "2/3", 0.5]], "relaxed_in": "r²SCAN", "starting_structure": "a calculated one from the Materials Project"}, "values": {"band_gap_eV": 0.0}, "ground_state": {"method": "r²SCAN", "program": "dft", "energy_above_hull_meV_per_atom": 0, "band_gap_eV": 0.0, "magnetic_order": "none"}, "notes_on_the_results": {"notes": ["The remaining notes are on the crystal's structure and ground state.", "Learned potentials relaxed some other structures of this formula and put them higher, and DFT didn't calculate them, so one may still be lower."]}, "run_times": {"this_property": ["HSE06 single point with band energies (9 atoms, 128 k-points, bands at 4 k-points): 66 s on 16 vCPUs (AMD EPYC)."]}}